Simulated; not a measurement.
{"film": "amorphous Sn–Zn oxide (Sn:Zn = 1:2)", "defect": "an oxygen vacancy", "series": "Oxygen vacancies in amorphous Sn–Zn oxide (Sn:Zn = 1:2), from site to site", "method": "Plane-wave PAW DFT in our DFT code, at the one k-point (¼, ¼, ¼) and at the film's own fixed lattice. r²SCAN found the structures, with the middle of a smooth cutoff at 330 eV in the searches and then at 540 eV. HSE06, DD-PBE0 and HISS are single points at those structures, at 510 eV. DD-PBE0 has 1/ε∞ = 0.269 of exact exchange, by the film's calculated ε∞, and HISS is a double range-separated hybrid. An even number of electrons was relaxed without spin, and then tested for a lower magnetic state in r²SCAN, but in the hybrids only at saddles with a narrow gap. \"HSE06, relaxed\" is no single point, but has each structure converged again in HSE06. At each charge DFT relaxed starting structures about the site, and for a full shell that stayed there a learned potential proposed more. The lowest form at the site was taken, which needn't be the lowest in the cell. Where hops were searched, it then settled, step by step, into any lower minimum that it reaches with its electrons kept, either over less than 0.2 eV or, if that minimum is no hop away, by a way no higher than its lowest hop. Values are for the settled form unless they say otherwise. A vacancy lies at that O site of the perfect film which is left over when all O are matched to those by the least movement, so it can move while trapped electrons stay on some of the same metals. An ionised one often settles at another site, and its main level then includes that move. Annealing, which wasn't done, would let an ionised one find lower sites and the glass close up further about it, and so raise its levels. Where no other start held two electrons, some moved metals or an O by 1 to 3 Å to make room for them, and how fast such a form arises is unknown. A formation energy has the Fermi level at the conduction edge, counts O from ½O₂ and H from ½H₂ at rest, and has Kumagai and Oba's correction for a charge's images. A level (q/q′) is the Fermi level at which those charges tie. Levels are counted from the same method's conduction edge in the perfect cell, with its atoms at rest, so a negative one is in the gap and a positive one in the band. That edge is at Γ, from a 2×2×2 mesh. Electrons that spread over more than a quarter of the atoms are the band's, and give no value. Atoms' shares and charges, lengths and harmonic wavenumbers are r²SCAN's. A free energy adds the ideal gas and three modes for each atom that comes or goes, and no other change in the film's vibrations or edges. To see whether the glass itself had relaxed, each full shell's form was undone, with any missing O put back in the best of up to 25 holes. A form one hop away wasn't, and may include such a gain. It's the end of one of the lowest few hops, and others may end lower. A metal counts as bonded to O and to H within 2.6 and 2.35 Å for Sn and 2.5 and 2.25 Å for Zn. A bond to O is broken or made if it passes that by 0.15 Å on both sides. Coordinates are in Å from the O, the vacant site, the H or the middle of two H.", "film's_making": "The film is modelled by 6 cubic and periodic cells of 154 atoms, with no surface and no hydrogen of their own. They're fully oxidised (Sn at +4, Zn at +2), so no cation dopes them, and they have no carriers. A learned potential cooled each from a melt, at 30 K/ps from 1,900 to 700 K, at no pressure. Its cations began mixed at random, and cells so small can't show whether they would separate. 1 more of this film's cells was dropped for beginning to crystallise. r²SCAN relaxed the cells to zero pressure, though a cube keeps a shear stress, mostly of 1 to 2 GPa, and aged them: it put a vacancy (neutral, and +2) or a proton at each O, or a hydride beside each metal atom, relaxed, undid that and relaxed again, and kept forms that were over 0.04 eV lower with no O–O or metal–metal bond. A wider search can still find lower ones. A sputtered or ALD film isn't made so, and its structure may differ.", "known_errors": "A random sample of defects was repeated, across some tens of amorphous oxides of In or Sn with various other cations. At the same structures, 34 r²SCAN levels differed in VASP by 0.03 eV, and 70 formation energies by 0.05 (root mean squares; 2 and 4% of the gap). From each method's conduction edge, 136 levels lay on average 0.53 eV higher in r²SCAN than in the RPA with G₀W₀'s edge, and 0.38 higher in HSE06 (20 and 14% of G₀W₀'s gap). DD-PBE0's and HISS's differed from the RPA's by 2 and 4% of it (root mean squares), though their gaps are 19 and 23% wider. None of those was a one-electron level, or that of a hydroxyl's own search. The following tests are of the same methods in amorphous In–Ga–Zn oxides, and not in this film. At 34 sites r²SCAN's search was repeated with twice the effort and another seed. Of their 60 forms, 49 kept their energy within 0.05 eV. Seven came out lower, by up to 0.4 eV (about 30% of r²SCAN's gap), and four higher, by up to 0.75. Forms in five compositions were relaxed again in cells eight times as large, in r²SCAN at the lower cutoff and with no new search. Some bare vacancies then gave their electrons to the band, and fell by 0.4 to 1.5 eV (30% of r²SCAN's gap or more), so the small cell can hold forms that a film wouldn't. They were all three neutral ones whose filled level lay within 0.3 eV of the conduction edge, three of 13 from there to 0.7, and seven of nine at +1 within 0.6, but none of 13 deeper forms. With electrons kept at the defect, 39 levels moved by 0.05 eV (root mean square; 4% of that gap), and 81 formation energies by 0.06, but 20 others, in which more than five atoms move over 0.5 Å, by 0.18 (15%). Where the ionised vacancy barely stays at its site, how far it settles depends on the search. ", "lab_check": "Nothing that this method gives for defects in this film has been checked against measurements. Against six measured amorphous oxides with Sn or Mg, HSE06's gaps were on average 31% too narrow, and HISS's and DD-PBE0's 12 and 15% off (root mean squares). What follows is of the same method in oxides of In, Ga and Zn alone. We found no measured thermodynamic level or formation energy of this defect in an amorphous film, so those and their trends with composition are unchecked. In crystalline ZnO, each method makes the vacancy deep, with no stable +1 charge, as is observed. Its filled level's depth there was 32% (1.0 eV) less than its absorption peak's energy in HSE06, which misses our bar of 0.8 eV, and 9 to 11% less in DD-PBE0 and HISS. With no bar set, 53 neutral vacancies' filled levels in amorphous InGaZnO₄ were compared with the mean optical depths of states in two sorts of transistor, which were put down to vacancies only by comparison with DFT. On average HSE06's were 17 and 31% too shallow, DD-PBE0's 36 and 13% too deep, and HISS's within 15%. HSE06's gap of amorphous InGaZnO₄ is 21% under measured ones, and DD-PBE0's and HISS's are 8 to 9% over.", "cell": {"atoms": "Sn22 Zn44 O88", "side_Å": 12.39, "film's_density_g/cm³": 5.98}, "site": "cell 2, site 138 (SnZn3), an O that was chosen at random, apart from its cell's others, but its defect then led to a lower form of the cell, in which it needn't be a typical one", "that_O_in_the_perfect_film": {"its_metals_(and_how_many_O_each_has)": "Zn at 1.87 Å (3 O), Zn at 2.03 Å (4 O), Zn at 2.03 Å (4 O), Sn at 2.17 Å (6 O)", "Bader_charge_e": -1.29, "electron's_potential_energy_over_the_mean_at_O_eV": -0.07, "atoms_within_3.5_Å_xyz": "O 0.00 0.00 0.00; Zn 1.84 -0.30 -0.08; Zn -1.33 -1.09 1.08; Zn -0.81 0.06 -1.86; Sn -0.94 1.87 0.58; O 0.99 2.52 0.40; O -1.59 1.86 -1.37; O -2.52 0.50 1.15; O -2.39 -0.88 -1.29; O -0.26 -1.18 2.73; O -0.38 1.89 2.62; O 0.51 0.34 -3.29; O -1.67 -2.88 0.58; O 2.91 -1.10 1.34; O 2.93 -0.77 -1.61"}, "cell's_gap_eV": {"r²SCAN": 1.22, "HSE06": 2.35, "DD-PBE0": 3.24, "HISS": 3.28, "HSE06, relaxed": 2.41}, "calculated_static_permittivity_in_the_correction": 14.5, "charges": [{"charge": "+2", "starting_structures": "29, of which 1 went to another place or bonding", "has_settled_at_another_O_site": {"its_metals_(and_how_many_O_each_has)": "Sn at 2.01 Å (6 O), Sn at 2.04 Å (6 O)", "Bader_charge_e": -1.29, "electron's_potential_energy_over_the_mean_at_O_eV": 0.39}, "from_the_chosen_site_Å": 2.74, "film's_change": {"furthest_move": "O by 2.46 Å", "move_over_0.5_Å": "5 O", "bonds_broken": "3 Sn–O and 2 Zn–O", "bonds_made": "2 Sn–O and 4 Zn–O"}, "atoms_within_3.5_Å_xyz": "O -1.07 1.00 -0.68; O 1.57 0.43 0.74; Sn 0.90 1.14 -1.17; Sn -2.23 -0.56 0.01; Zn 0.60 -0.22 2.33; O -0.96 -2.19 -0.51; O -1.43 -0.55 1.98; O 1.61 -0.45 -2.23; Zn 0.82 -2.80 -0.58; O 1.04 2.89 -0.28; Zn 1.08 2.47 1.61; Zn -1.96 2.62 0.51; O -0.16 1.20 -3.27", "formation_energy_eV": {"r²SCAN": 1.86, "HSE06": 2.06, "DD-PBE0": 2.83, "HISS": 2.96, "HSE06, relaxed": 2.14}, "of_which_the_images'_correction_in_r²SCAN_eV": 0.35, "formation_energy_at_the_chosen_site,_before_it_settles_eV": {"r²SCAN": 2.69, "HSE06": 2.89, "DD-PBE0": 3.68, "HISS": 3.92, "HSE06, relaxed": 2.99}}, {"charge": "+1", "starting_structures": "9, of which 9 gave electrons to the conduction band", "no_form": "r²SCAN found none here, and the hybrids weren't tried."}, {"charge": "0", "starting_structures": "38, of which 9 gave electrons to the conduction band", "trapped_electrons": {"of_the_highest_filled_level": "Zn with 2 O has 17% (and gains 0.51 e), Zn with 3 O has 13% (and gains 0.40 e), Zn with 3 O has 11% (and gains 0.31 e)", "closest_of_those_metals": "Zn–Zn at 2.50 Å, against 3.22 in the perfect film"}, "film's_change": {"furthest_move": "Zn by 0.84 Å", "move_over_0.5_Å": "3 Zn and 1 O", "bonds_broken": "2 Zn–O", "bonds_made": "2 Zn–O"}, "atoms_within_3.5_Å_xyz": "Zn -0.92 -0.92 0.75; Zn -0.47 -0.04 -1.59; Zn 1.58 -0.52 -0.24; O 0.80 2.18 0.08; Sn -1.16 2.10 0.55; O -2.41 0.49 1.01; O -0.16 -0.99 2.52; O -1.59 1.78 -1.48; O -2.31 -0.81 -1.54; O -1.63 -2.70 0.51; O 2.81 -1.12 1.21; O -0.64 2.04 2.58; O 0.52 0.32 -3.32; O 2.97 -0.79 -1.66", "trapped_electrons'_Kohn–Sham_level_eV": {"r²SCAN": -0.9, "HSE06": -1.59, "DD-PBE0": -2.41, "HISS": -2.2, "HSE06, relaxed": -1.53}, "formation_energy_eV": {"r²SCAN": 3.62, "HSE06": 3.43, "DD-PBE0": 3.47, "HISS": 3.83, "HSE06, relaxed": 3.42}}], "level_(+2/0)_from_the_conduction_edge_eV": {"r²SCAN": 0.88, "HSE06": 0.69, "DD-PBE0": 0.32, "HISS": 0.44, "HSE06, relaxed": 0.64}, "stable_charge_at_the_conduction_edge,_before_any_hop": {"r²SCAN": "+2", "HSE06": "+2", "DD-PBE0": "+2", "HISS": "+2", "HSE06, relaxed": "+2"}, "those_methods_agree_on_it": true, "levels_with_every_charge_at_the_chosen_site_eV": {"(+2/0)": {"r²SCAN": 0.47, "HSE06": 0.27, "DD-PBE0": -0.11, "HISS": -0.04, "HSE06, relaxed": 0.21}}, "notes": ["Adding this defect and undoing it lowered the cell by 0.12 eV in r²SCAN, so the search began again from the lower cell, in which the chosen O may have moved, and all values are counted from that."], "note_on_the_runs": "A run of rough relaxations has up to four, with the time of all and the steps of the longest.", "run_times": ["rough r²SCAN relaxations of a search, in our DFT code, 88 runs (153 to 154 atoms): 59 to 2,028 s each on 4 vCPUs (AMD EPYC, AMD EPYC 9755, Intel Xeon).", "relaxations with a learned potential, and not DFT, 4 runs (153 atoms): 3 to 5 s each on one shared H100.", "r²SCAN relaxation and single point, in our DFT code, 5 runs (153 to 154 atoms): 175 to 281 s each on 8 vCPUs (AMD EPYC, AMD EPYC 9755, Intel Xeon).", "single points in HSE06, DD-PBE0, HISS, with the search for lower states, in our DFT code, 4 runs (153 to 154 atoms): 37 to 84 s each on one H100.", "HSE06 relaxation and single point, in our DFT code, 4 runs (153 to 154 atoms): 19 to 24 s each on one H100.", "the molecule O₂ in each method, in our DFT code (2 atoms): 188 s on 8 vCPUs (Intel Xeon).", "r²SCAN force constants by finite differences, in our DFT code (154 atoms): 197 s on 8 vCPUs (AMD EPYC).", "single points in r²SCAN, HSE06, DD-PBE0, HISS, with the search for lower states, in our DFT code (154 atoms): 134 s on one H100.", "single points in HSE06, with the search for lower states, in our DFT code (154 atoms): 37 s on one H100."]}